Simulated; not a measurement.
{"formula": "CeRu3Si2", "space_group": "P6/mmm", "property": "magnetic ordering temperature, exchange couplings and magnons", "method": {"name": "r²SCAN linear response, with a classical Monte Carlo", "program": "The DFT code and UppASD 6.0.2"}, "notes": ["The spins are turned slightly, with all the electrons free to relax, and the energy is mapped on E = −Σ J e·e over pairs of unit vectors, so a positive J favours parallel spins.", "The response is on a k-mesh of 1,134 points, with 72 empty bands and a smearing of 0.1 eV.", "The Curie–Weiss temperature is much rougher than an ordering temperature, and can have the wrong sign where couplings compete.", "The remaining notes are on the crystal's structure and ground state.", "r²SCAN leaves the 4f electron of trivalent Ce at the Fermi level, which can make an insulator a metal. A partly filled 4f shell has several states in r²SCAN, and a calculation can end in one that is up to 0.1 eV per atom above the lowest.", "r²SCAN can give a metal moments that are too large, or that the real one lacks, and can choose the wrong order."], "caution": "Some of these results are doubtful; see the notes after them.", "structure": {"cell": {"a": 5.696, "c": 3.469}, "sites": [["Ce", "1a", 0, 0, 0], ["Ru", "3g", 0.5, 0, 0.5], ["Si", "2c", "1/3", "2/3", 0]], "relaxed_in": "r²SCAN", "starting_structure": "a calculated one from the Materials Project"}, "values": {"curie_temperature_K": null}, "ground_state": {"method": "r²SCAN", "program": "dft", "energy_above_hull_meV_per_atom": 93, "magnetic_order": "ferromagnetic", "kind_of_order_is_decided_in_this_method": false}, "notes_on_the_results": {"notes": ["Because of the f moments of Ce, none of the figures below is given as a value.", "In this calculation it is a metal. Its spins are Ce 0.45 μB, with what they induce around them. Spin–orbit coupling is left out, and the functional describes the f moments of Ce badly, so what follows may be far from the truth.", "The chief couplings in meV, each with the first atom's number of such neighbours: Ce–Ce +8.2 (2 at 3.47 Å), +0.6 (6 at 5.70 Å), +0.20 (12 at 6.67 Å), +1.2 (2 at 6.94 Å), −0.17 (12 at 8.98 Å).", "All of one atom's couplings add up to: Ce +23.3 meV. The model fades them out between 7 and 14 Å, and each sum is of the faded ones, though the chief couplings are given whole.", "In the model this order is stable against every small turn, so no spiral, canting or other order lies lower.", "In a classical Monte Carlo (UppASD) it orders at 51 K, against 90 K in mean field. Moments this small change their size as they turn, which the model leaves out, so the temperatures may be wrong by a factor of two or more. The Curie–Weiss temperature is +90 K.", "Magnons, by UppASD's linear spin-wave theory without anisotropy: their band is 169 meV wide, and the stiffness D of ħω = Dq² is 260 meV Å², the geometric mean of three principal values that run from 180 to 560. That is an exchange stiffness A of 0.48 pJ/m. The higher magnons would be broadened by the electrons' spin flips.", "The remaining notes are on the crystal's structure and ground state.", "The magnetic order is undecided, since the lowest states are too close to rank with confidence."]}, "run_times": {"this_property": ["r²SCAN single point (6 atoms, 200 k-points, spin-polarised, light settings): 21 s on 4 vCPUs (AMD EPYC).", "r²SCAN single point with exchange couplings (6 atoms, 1,134 k-points, spin-polarised): 3.6 min on 16 vCPUs (AMD EPYC).", "UppASD, classical Heisenberg Monte Carlo temperature scan with the model's ground state and spin waves (1 spin and 55 couplings per cell, supercells of some thousands of spins): 16 s on 16 vCPUs (Intel Xeon).", "Together these used 64 vCPU-minutes."]}}